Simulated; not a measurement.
{"formula": "RhBi2", "space_group": "P-1", "property": "Seebeck coefficient against doping and temperature", "of": {"carriers": "electrons"}, "method": {"name": "Boltzmann equation at a constant relaxation time, on r²SCAN's bands with spin–orbit coupling and without rVV10", "program": "The DFT code and BoltzTraP2 26.3.1", "known_error": "In our tests on six undoped semimetals at 300 K, it had the wrong sign in four, and missed the measured coefficients by 9 to 177 μV/K. In later tests with the DFT code on ScAs and WSi₂, whose bands overlap by over 1 eV, it had the right signs, and missed their small coefficients by up to 7 μV/K. Our only test on a doped crystal whose bands overlap by over 0.1 eV in r²SCAN was Cu₃SbSe₄, which is really a semiconductor, and there it missed measured coefficients by up to 340 μV/K."}, "notes": ["BoltzTraP2 interpolated the bands from 613 k-points that symmetry leaves distinct, and misses further points near the edges by about 9 meV.", "Each mass is that of one parabolic band with as many electrons and the same conductivity or Seebeck coefficient. Those are of the electrons alone, and count the undoped crystal's own among them.", "The values without an axis are for grains of all orientations side by side. In so low a symmetry the axes are the conductivity's principal ones, which are found anew at each doping and temperature.", "While one sign of carrier conducts, the coefficient depends on how the relaxation time changes with energy, and not on its length. The second set of values has scattering in proportion to the density of states, which in doped crystals missed measurements by more, nearly always falling short, and sometimes had the wrong sign. Among undoped semimetals it had the measured sign in CoSi, NbP, NbAs, TaAs and ScAs, but on r²SCAN's bands not in Fe₂VAl.", "Doping only moves the Fermi level in the static crystal's bands, which is crude at 10²¹ per cm³. Phonon drag and polarons are left out, and whether the crystal can be so doped or so heated isn't calculated.", "The remaining notes are on the crystal's structure and ground state.", "A real form can lie above another if it is made at high pressure or temperature. DFT can also misrank two forms, as r²SCAN puts rutile above anatase, and hcp Co above bcc."], "caution": "Some of these results are doubtful; see the notes after them.", "values": {"net_doping_per_cm3": [1e+18, 1e+19, 1e+20, 1e+21], "seebeck_coefficient_microvolt_per_K": {"300 K": [4, 4, 0, -22], "600 K": [4, 4, 0, -29], "900 K": [4, 4, 0, -25]}, "seebeck_coefficient_with_scattering_by_density_of_states_microvolt_per_K": {"300 K": [-4, -4, -2, 12], "600 K": [-6, -5, -4, 11], "900 K": [-5, -4, -3, 7]}, "seebeck_coefficient_by_axis_microvolt_per_K": {"best conducting": {"300 K": [-10, -10, -11, -16], "600 K": [-20, -20, -21, -25], "900 K": [-26, -26, -27, -27]}, "second": {"300 K": [23, 22, 11, -30], "600 K": [46, 45, 32, -45], "900 K": [61, 61, 56, -42]}, "third": {"300 K": [20, 20, 21, -30], "600 K": [15, 15, 15, -24], "900 K": [1, 1, -4, -1]}}, "conductivity_over_relaxation_time_1e18_per_ohm_m_s": {"300 K": [42, 42, 42, 52], "600 K": [46, 46, 46, 53], "900 K": [51, 51, 51, 55]}, "conductivity_over_relaxation_time_by_axis_1e18_per_ohm_m_s": {"best conducting": {"300 K": [70, 71, 72, 92], "600 K": [73, 73, 74, 89], "900 K": [76, 76, 77, 87]}, "second": {"300 K": [30, 30, 29, 36], "600 K": [35, 35, 34, 39], "900 K": [42, 41, 40, 42]}, "third": {"300 K": [25, 25, 24, 27], "600 K": [30, 30, 30, 30], "900 K": [37, 37, 37, 36]}}, "undoped_seebeck_coefficient_microvolt_per_K": {"300 K": 4, "600 K": 4, "900 K": 4}, "undoped_seebeck_coefficient_with_scattering_by_density_of_states_microvolt_per_K": {"300 K": -4, "600 K": -6, "900 K": -5}, "undoped_seebeck_coefficient_by_axis_microvolt_per_K": {"best conducting": {"300 K": -10, "600 K": -20, "900 K": -26}, "second": {"300 K": 23, "600 K": 46, "900 K": 61}, "third": {"300 K": 20, "600 K": 15, "900 K": 1}}, "undoped_conductivity_over_relaxation_time_1e18_per_ohm_m_s": {"300 K": 42, "600 K": 46, "900 K": 51}, "undoped_conductivity_over_relaxation_time_by_axis_1e18_per_ohm_m_s": {"best conducting": {"300 K": 70, "600 K": 73, "900 K": 76}, "second": {"300 K": 30, "600 K": 35, "900 K": 42}, "third": {"300 K": 25, "600 K": 30, "900 K": 37}}, "undoped_carriers_of_each_sign_per_cm3": {"300 K": 3.2e+20, "600 K": 4.3e+20, "900 K": 6e+20}, "fermi_level_above_the_conduction_band_bottom_eV": {"300 K": [0.34, 0.34, 0.36, 0.48], "600 K": [0.35, 0.35, 0.36, 0.46], "900 K": [0.35, 0.35, 0.36, 0.45]}, "conductivity_mass_in_electron_masses": {"300 K": [0.35, 0.35, 0.36, 0.58], "600 K": [0.42, 0.42, 0.44, 0.64], "900 K": [0.55, 0.55, 0.56, 0.75]}, "seebeck_mass_in_electron_masses": {"300 K": [0.65, 0.65, 0.69, 0.99], "600 K": [0.71, 0.71, 0.74, 0.97], "900 K": [0.79, 0.79, 0.81, 0.94]}, "highest_power_factor_over_relaxation_time_1e10_W_per_m_K2_s": {"300 K": 2.5, "600 K": 4.6, "900 K": 3.5}, "doping_at_that_power_factor_per_cm3": {"300 K": 1e+21, "600 K": 1e+21, "900 K": 1e+21}, "seebeck_coefficient_at_that_power_factor_microvolt_per_K": {"300 K": -22, "600 K": -29, "900 K": -25}, "overlap_of_these_bands_eV": 0.51}, "structure": {"cell": {"a": 6.799, "b": 7.055, "c": 7.086, "alpha": 104.74, "beta": 100.06, "gamma": 105.83}, "sites": [["Rh", "2i", 0.0423, 0.0385, 0.2149], ["Rh", "2i", 0.0436, 0.5959, 0.2177], ["Bi", "2i", 0.2186, 0.4349, 0.5116], ["Bi", "2i", 0.2378, 0.951, 0.5329], ["Bi", "2i", 0.2475, 0.8103, 0.9894], ["Bi", "2i", 0.2615, 0.3328, 0.0461]], "relaxed_in": "r²SCAN+rVV10", "starting_structure": "a measured one from the Crystallography Open Database"}, "ground_state": {"method": "r²SCAN+rVV10", "program": "dft", "energy_above_hull_meV_per_atom": 20, "magnetic_order": "none"}, "notes_on_the_results": {"notes": ["The undoped crystal's own electrons and holes change the coefficient by 10 μV/K or more up to 10²⁰ per cm³ at 300 K, up to 10²¹ at 600 K and up to 10²¹ at 900 K, and the second set's often at heavier doping and lower temperature too. Those values, of which some even have their sign reversed, hang on the overlap, and on giving electrons and holes the same relaxation time. HSE06 gives these bands no gap.", "The bands have an overlap of 0.51 eV, against an overlap of 0.63 eV without spin–orbit coupling. A narrow gap or an overlap can change much with the method, and these results with it.", "Within 0.3 eV of their bottom, the conduction bands have minima at the zone-boundary point k = (0.5, 0, 0) (one valley) and at a point near k = (0.18, 0.3, 0.17) (2 valleys, 0.28 eV higher). Here k is in the reciprocal axes of the conventional cell. Valleys with a barrier of under 15 meV between them count as one.", "If the real crystal has a gap, even HSE06 may leave it too narrow or closed, since the structure was relaxed without one, which can move the bonds that set it.", "The undoped values hang on the overlap, and the coefficient above all on the assumption that electrons and holes have the same relaxation time. At 300, 600 and 900 K the two sets disagree even in its sign, so the bands alone don't settle it.", "The highest power factor is sought among the dopings of 10¹⁷ to 10²¹ per cm³ that give the coefficient the carriers' own sign, and leave the Fermi level within 0.5 eV of the overlap. At 300, 600 and 900 K it is still rising at one of those limits. At 300, 600 and 900 K its coefficient is under 100 μV/K in size, so the carriers' own conduction of heat would leave a poor thermoelectric.", "The remaining notes are on the crystal's structure and ground state.", "The crystal lies 20 meV per atom above another structure of this formula, a measured one (COD 1540264) in space group P2_1/c."]}, "run_times": {"this_property": ["r²SCAN single point (12 atoms, 36 k-points): 13 s on 4 vCPUs (AMD EPYC).", "r²SCAN single point (12 atoms, 336 k-points): 24 s on 16 vCPUs (AMD EPYC).", "r²SCAN single point with band energies, 3 runs (12 atoms, 180 k-points): from 17 s (bands at 44 k-points) to 31 s (bands at 388 k-points) on 16 vCPUs (AMD EPYC), summing to 67 s.", "r²SCAN+SOC single point with band energies, 5 runs (12 atoms, 180 k-points): from 87 s (bands at 76 k-points) to 1.9 min (bands at 151 k-points) on 16 vCPUs (AMD EPYC), summing to 8.5 min.", "BoltzTraP2, band interpolation and Boltzmann transport (12 atoms, 13 bands, 613 irreducible k-points): 11 s on 4 vCPUs (AMD EPYC).", "BoltzTraP2, band interpolation and search for valleys (12 atoms, 13 bands, 613 irreducible k-points): 6 s on 4 vCPUs (AMD EPYC).", "Together these used 2.7 vCPU-hours."]}}